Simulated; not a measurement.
{"formula": "CuMg2Nb2O8", "space_group": "C2/c", "property": "magnetic ground state among collinear orders", "method": {"name": "r²SCAN+U (U = 3 eV on Cu)", "program": "dft", "known_error": "It can choose the wrong order, or give one to a crystal that really has none, and on three antiferromagnets of divalent Cu in our tests, r²SCAN with a U made the strongest coupling 1.3 to 1.9 times the measured one. Its competing phases and elements may have used any of our builds. Put on one zero, their energies agreed within 0.13 meV per atom in nine of ten, but about one magnetic run in fifty ended in another state."}, "notes": ["The moments are spins alone, and a site's is that within a sphere whose radius is about 0.4 of its atom's shortest bond.", "A label such as O1 counts that element's sites, in the structure's order.", "In our tests on ten oxides and oxychlorides of divalent Cu, the gap in r²SCAN with a U missed measured ones by 0.4 eV on average, and was from 1.0 too narrow to 0.4 too wide."], "caution": "Some of these results are doubtful; see the notes after them.", "structure": {"cell": {"a": 18.893, "b": 5.988, "c": 5.094, "beta": 90.99}, "sites": [["Cu", "4e", 0, 0.1514, 0.25], ["Mg", "8f", 0.2292, 0.1402, 0.2466], ["Nb", "8f", 0.1153, 0.3324, 0.7345], ["O", "8f", 0.0574, 0.1325, 0.5632], ["O", "8f", 0.0716, 0.3895, 0.0683], ["O", "8f", 0.1878, 0.3971, 0.4517], ["O", "8f", 0.1902, 0.145, 0.8793]], "relaxed_in": "r²SCAN+U (U = 3 eV on Cu)", "starting_structure": "a calculated one from the Alexandria database"}, "values": {"magnetic_order": "ferromagnetic", "kind_of_order_is_decided_in_this_method": false, "net_moment_μB_per_formula_unit": 1.0, "magnetisation_T": 0.081, "site_moments_μB": {"Cu": 0.75, "O1": 0.07}, "list_of_orders": [{"order": "spins opposed in none of the Cu–Cu pairs at 3.13 Å, none at 4.89 Å and all at 9.81 Å", "energy_meV_per_magnetic_atom": 0.0}, {"order": "parallel spins", "energy_meV_per_magnetic_atom": 0}, {"order": "spins opposed in none of the Cu–Cu pairs at 3.13 Å, all at 4.89 Å and half at 9.81 Å", "energy_meV_per_magnetic_atom": 0.1}, {"order": "spins opposed in half of the Cu–Cu pairs at 3.13 Å, half at 4.89 Å and none at 9.81 Å", "energy_meV_per_magnetic_atom": 1.6}, {"order": "spins opposed in all of the Cu–Cu pairs at 3.13 Å, none at 4.89 Å and half at 9.81 Å", "energy_meV_per_magnetic_atom": 3.2}]}, "ground_state": {"method": "r²SCAN+U", "program": "dft", "energy_above_hull_meV_per_atom": 53}, "notes_on_the_results": {"notes": ["By their coarse meshes of k-points, the list's energies can be several meV off.", "The magnetic order is undecided, since the lowest states are too close to rank with confidence. One of them has opposed spins and no net moment, and the values are for another.", "This is the lowest state found from 11 collinear starts. The list's distances and energies, per Cu, are from rougher runs with fewer k-points, on the structure relaxed from parallel spins. With the full k-points, and relaxed only where that promised a gain, the best other state lies within 0.1 meV per Cu of it. In the rougher runs, an opposed order at +1.7 meV per Cu has a gap in r²SCAN+U that is 0.15 eV wider than parallel spins'. The list leaves out further states, from +1.6 up.", "The electrons with a U may settle in several states, and this is the lowest that a search found in this cell."]}}